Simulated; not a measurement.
{"formula": "Sr2Cu(HSeO3)2(SeO3)2", "space_group": "P-1", "property": "magnetic ground state among collinear orders", "method": {"name": "r²SCAN", "program": "dft", "known_error": "On insulators without a U in our tests, it told rightly whether a magnet has a net moment or is an antiferromagnet in 124 of 135, missed measured ordered moments by 0.4 μB on average, and gave an order to 9 of 22 that really have none. Its competing phases and elements may have used one too. Put on one zero, their energies agreed within 0.13 meV per atom in nine of ten, but about one magnetic run in fifty ended in another state."}, "notes": ["The moments are spins alone, and a site's is that within a sphere whose radius is about 0.4 of its atom's shortest bond.", "A label such as O3 counts that element's sites, in the structure's order."], "caution": "Some of these results are doubtful; see the notes after them.", "structure": {"cell": {"a": 5.269, "b": 6.997, "c": 9.157, "alpha": 66.76, "beta": 75.6, "gamma": 80.44}, "sites": [["Sr", "2i", 0.1692, 0.1913, 0.5586], ["Cu", "1a", 0, 0, 0], ["H", "2i", 0.3691, 0.5966, 0.2423], ["Se", "2i", 0.1959, 0.5458, 0.778], ["Se", "2i", 0.3997, 0.0352, 0.185], ["O", "2i", 0.1277, 0.5301, 0.6147], ["O", "2i", 0.1323, 0.7952, 0.7549], ["O", "2i", 0.2034, 0.8689, 0.1708], ["O", "2i", 0.3058, 0.1117, 0.8374], ["O", "2i", 0.3361, 0.9625, 0.3877], ["O", "2i", 0.4459, 0.4514, 0.2787]], "relaxed_in": "r²SCAN", "starting_structure": "a calculated one from the Materials Project"}, "values": {"magnetic_order": "antiferromagnetic", "kind_of_order_is_decided_in_this_method": true, "net_moment_μB_per_formula_unit": 0.0, "site_moments_μB": {"Cu": [0.66, -0.66], "O3": [0.07, -0.07], "O4": [0.06, -0.06]}, "list_of_orders": [{"order": "the ground state's order (spins opposed in all of the Cu–Cu pairs at 5.27 Å, none at 7.00 Å and none at 9.07 Å)", "energy_meV_per_magnetic_atom": -17.7}, {"order": "spins opposed in all of the Cu–Cu pairs at 5.27 Å, none at 7.00 Å and all at 9.07 Å", "energy_meV_per_magnetic_atom": -17.7}, {"order": "spins opposed in all of the Cu–Cu pairs at 5.27 Å, all at 7.00 Å and all at 9.07 Å", "energy_meV_per_magnetic_atom": -17.7}, {"order": "spins opposed in all of the Cu–Cu pairs at 5.27 Å, all at 7.00 Å and none at 9.07 Å", "energy_meV_per_magnetic_atom": -17.7}, {"order": "parallel spins", "energy_meV_per_magnetic_atom": 0}]}, "ground_state": {"method": "r²SCAN", "program": "dft", "energy_above_hull_meV_per_atom": 0}, "notes_on_the_results": {"notes": ["By their coarse meshes of k-points, the list's energies can be several meV off.", "Learned potentials relaxed some other structures of this formula and put them higher, and DFT didn't calculate them, so one may still be lower.", "Spins are opposed in all of the Cu–Cu pairs at 5.27 Å and in none at 7.00 Å. The spins form alternating (100) layers, 5.1 Å apart.", "This is the lowest state found from nine collinear starts. The list's distances and energies, per Cu, are from rougher runs with fewer k-points, on the structure relaxed from parallel spins. With the full k-points, and relaxed only where that promised a gain, this state lies 17.7 meV per Cu below parallel spins. Relaxing this order promised next to no gain, so its structure is the one to which the parallel start relaxed. The list leaves out further states, from 0.0 up.", "Without a U, the gap in r²SCAN of a compound with moments on an open d shell can be several times too narrow."]}}